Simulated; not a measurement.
{"formula": "Co2PdTe4", "space_group": "Fd-3m", "property": "phonon-limited electrical resistivity", "method": {"name": "Harmonic phonons and their coupling to the electrons by linear response in PBEsol, with spin–orbit coupling, and then the Boltzmann equation, whose result our own script scales to the converged plasma energy", "program": "dft", "known_error": "In our tests on 16 heavy metals it gave 0.6 to 1.3 times the measured resistivities, and typically 0.85 times."}, "notes": ["The mesh of phonons stands for a supercell 15 Å wide. The electrons' smearing of 0.4 eV, with which the phonons were calculated, can hide a weak charge-density wave. For the sums over the Fermi surface, the phonons and their coupling were interpolated onto a much denser mesh.", "The wire is a square one along an edge of the cubic cell, whose walls scatter every electron diffusely. Wires in other directions may differ: in our two tests on cubic metals, they gave up to 7% more in NiAl, and about twice as much in ReO₃.", "In our tests on 19 superconductors, which were without spin–orbit coupling, λ in PBEsol missed the value inferred from experiment by a factor of 1.4 on average.", "It's in PBEsol since we don't run r²SCAN's linear response with spin–orbit coupling."], "caution": "Some of these results are doubtful; see the notes after them.", "structure": {"origin_choice": 2, "cell": {"a": 10.772}, "sites": [["Co", "16c", 0, 0, 0], ["Pd", "8b", 0.375, 0.375, 0.375], ["Te", "32e", 0.236, 0.236, 0.236]], "relaxed_in": "r²SCAN", "starting_structure": "a calculated one from the Alexandria database"}, "values": {"resistivity_300K_microohm_cm": 55, "resistivity_rise_300K_percent_per_K": 0.36, "resistivity_77K_microohm_cm": 9.0, "resistivity_of_8nm_wire_along_best_of_three_axes_300K_microohm_cm": 89, "current_weighted_mean_free_path_300K_nm": 7.8, "drude_lifetime_300K_fs": 16, "electronic_thermal_conductivity_by_wiedemann_franz_300K_W_per_m_K": 13, "plasma_energy_eV": 2.4, "root_mean_square_fermi_speed_1e6_m_per_s": 0.36, "states_of_both_spins_at_fermi_level_per_eV_per_atom": 0.35, "electron_phonon_coupling_lambda": 0.26, "transport_electron_phonon_coupling": 0.26, "phonon_energy_below_which_half_of_the_transport_coupling_lies_meV": 15, "phonon_energy_below_which_half_of_the_resistivity_at_77K_lies_meV": 11}, "ground_state": {"method": "r²SCAN", "program": "dft", "energy_above_hull_meV_per_atom": 0, "magnetic_order": "none"}, "notes_on_the_results": {"notes": ["The values aren't for the structure given, but for the one to which it relaxes again in PBEsol without spin–orbit coupling, where its volume is 3.4% smaller.", "In μΩ cm, the resistivity is 1207 times the transport coupling, λ_tr, over the square of the plasma energy in eV, times 0.96 for how fully 300 K excites the phonons, and times 1.02 for the rest: the current favours the states that scatter least, and the bands change within kT of the Fermi level. The rise with temperature and the value at 77 K are by Ziman's formula, which at 77 K lay 10 to 80% above the full Boltzmann equation in our tests.", "The mean free path isn't scaled to the converged plasma energy, and its convergence with the mesh for the Fermi surface wasn't checked. With an eighth of the points on the mesh for the Fermi surface, the resistivity comes out 2% higher, and the wire's differs by 1%. The full mesh's density of states is within 3% of the converged one. The phonons' own mesh wasn't refined."]}, "run_times": {"this_property": ["PBEsol single point, 2 runs (14 atoms): 9 s (3×3×3 k-mesh) and 20 s (7×7×7 k-mesh) on 4 vCPUs (Intel Xeon).", "PBEsol relaxation (14 atoms, 5×5×5 k-mesh, 5 steps): 20 s on 4 vCPUs (Intel Xeon).", "PBEsol+SOC DFPT electron–phonon coupling with its ground state, Boltzmann resistivity and Eliashberg equations (14 atoms, 4×4×4 k-mesh, 2×2×2 q-mesh, 12×12×12 fine k- and q-mesh): 34 min on 60 vCPUs (Intel Xeon).", "Together these used 34 vCPU-hours."]}}